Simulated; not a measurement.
{"formula": "Ca2TiO4", "space_group": "Fddd", "property": "refractive index and optical absorption", "method": {"name": "r²SCAN by independent particles, moved to HSE06's gap, without excitons, local fields, phonons or spin–orbit coupling", "program": "dft", "known_error": "In our tests on 54 crystals with direct gaps over 1.2 eV, it missed the refractive index measured below the gap by 3% on average, while Abbe numbers were about a quarter too high, and absorption near the edge was often only half the measured."}, "notes": ["The onsets share the error of HSE06's gap. In our tests on 35 oxides of early transition metals to which it gave over 4 eV, HSE06's gap was always wider than the measured one, mostly an edge of absorption, by 1.0 eV on average.", "The remaining notes are on the crystal's structure and ground state.", "In a wide-gap oxide of Ti, V, Nb, Ta, Mo or W, the gap in r²SCAN is typically 0 to 15% below the measured edge of absorption, by our tests."], "caution": "The crystal's structure or ground state is in some doubt; see the notes after the results.", "values": {"refractive_index_at_long_wavelengths": 1.85, "electronic_permittivity": 3.42, "refractive_index_at_589_nm": 1.88, "refractive_index_at_589_nm_by_polarisation": {"along a": 1.87, "along b": 1.93, "along c": 1.85}, "birefringence_at_long_wavelengths": 0.075, "birefringence_at_589_nm": 0.082, "abbe_number": 38, "onset_of_direct_absorption_at_1_per_μm_eV": 5.66, "onset_above_band_gap_eV": 0.4, "onset_of_direct_absorption_at_10_per_μm_eV": 6.48, "direct_absorption_at_589_nm_per_μm": 0, "efficiency_of_an_ideal_solar_cell_0.5_μm_thick_by_direct_absorption_percent": 0.0}, "structure": {"origin_choice": 2, "cell": {"a": 6.374, "b": 10.242, "c": 12.304}, "sites": [["Ca", "16f", 0.125, 0.4365, 0.125], ["Ti", "8a", 0.125, 0.125, 0.125], ["O", "32h", 0.0361, 0.2596, 0.4498]], "relaxed_in": "r²SCAN", "starting_structure": "a calculated one from the Alexandria database"}, "ground_state": {"method": "r²SCAN", "program": "dft", "energy_above_hull_meV_per_atom": 47, "magnetic_order": "none"}, "notes_on_the_results": {"notes": ["Every transition is moved up by 1.07 eV, which makes the least direct gap 5.35 eV, as in HSE06. The band gap in HSE06 is 5.26 eV, and without phonons nothing is absorbed between the two.", "The transition across r²SCAN's least direct gap, at Γ, is forbidden or nearly so: its Kane energy 2|p|²/m is under 0.01 eV. The first transition at that point whose mean Kane energy is 1 eV or more lies 0.26 eV higher.", "Direct absorption that is under 1 per μm, but can still matter in a thick piece, begins at the least direct gap of 5.35 eV.", "Some polarisation reaches 1 per μm at 5.63 eV, and at 6.05 eV all of them do, a spread of 0.42 eV. By axis, it is first reached at 5.63 eV along a, 6.05 eV along b and 5.65 eV along c.", "Up to 12 eV, the mean ε₂, smoothed, has peaks of 4.8 at 7.1 eV and 6.4 at 8.1 eV.", "The remaining notes are on the crystal's structure and ground state.", "The crystal lies 47 meV per atom above another structure of this formula, one built by analogy with a form of Ca₂GeO₄, in space group Pnma."]}, "run_times": {"this_property": ["HSE06 single point with band energies (14 atoms, 3×3×3 k-mesh, bands at 6 k-points): 18 s on 16 vCPUs (AMD EPYC).", "r²SCAN single point with independent-particle optics, 2 runs (14 atoms, 105 k-points): 17 s (1 k-point for the optics, 55 empty bands) and 2.7 min (74 empty bands) on 4 vCPUs (AMD EPYC).", "Together these used 17 vCPU-minutes."]}}